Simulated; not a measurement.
{"formula": "La2Rh4P3", "space_group": "I-4m2", "property": "Bader charges", "method": {"name": "r²SCAN, with Bader's analysis of the density", "program": "our DFT code", "known_error": "In our tests on over 100 crystals, our DFT code's and VASP's mean charges of an element differed by 0.01 e in the median, and by about 0.3 e at most, in perchlorates, where our DFT code's match a calculation with all the electrons."}, "notes": ["Sites are numbered by element in the order of the structure's list, and are given only where an element's atoms differ by 0.05 e or more.", "A Bader charge is not an oxidation state: in a salt it's usually smaller, and in an alloy it also counts how the atoms share the space.", "Our own script averages the atoms' charges, and gives any maximum of the density on a bond between two like atoms of a non-metal or metalloid to those atoms.", "Electrons between the atoms, as in an electride, count as an atom's unless the density has a maximum there."], "values": {"mean_charges_e": {"La": 1.62, "Rh": -0.4, "P": -0.55}, "charges_of_unlike_sites_e": {"Rh1": -0.52, "Rh2": -0.28}, "mean_basin_volumes_Å3": {"La": 19.4, "Rh": 18.7, "P": 15.9}}, "structure": {"cell": {"a": 4.108, "c": 19.118}, "sites": [["La", "4e", 0, 0, 0.1282], ["Rh", "4e", 0, 0, 0.3038], ["Rh", "4f", 0, 0.5, 0.5007], ["P", "2c", 0, 0.5, 0.25], ["P", "4e", 0, 0, 0.4262]], "relaxed_in": "r²SCAN", "starting_structure": "a calculated one, made by putting other elements into a structure from the Materials Project or the Crystallography Open Database and relaxing it with the learned potential PET-OMat"}, "ground_state": {"method": "r²SCAN", "program": "our DFT code", "energy_above_hull_meV_per_atom": 9, "magnetic_order": "none"}, "run_times": {"this_property": ["Our DFT code, r²SCAN single point with Bader charges (9 atoms, 576 k-points): 32 s on 4 vCPUs (AMD EPYC)."]}}